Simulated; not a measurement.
{"material": "amorphous SiO₂/largely crystalline HfO₂ with an oxide layer of 50% Pr and 50% W", "family": "dipole layers between amorphous silica and largely crystalline hafnia", "design": {"dopant": "Pr", "codopant": "W", "share": 50}, "added_cations_1e14_per_cm2": {"Pr": 3.63, "W": 3.63}, "method": "Learned potentials made this structure. NEP89 quenched the two films, and PET-MAD relaxed them, and then, with every mass set to 25 u, melted the middle of the stack at 5000 K, held it at 3200 K for 4.5 ps, cooled it to 1400 K in 9 ps and then to 100 K, and relaxed it. r²SCAN in our DFT code at 500 eV (PAW, Γ point, dipole correction) then relaxed it for up to 12 steps, towards 0.12 eV/Å. Atoms tagged 0 stayed where the potentials put them, and those tagged 2 moved as one body. The undoped stacks' and crystalline oxides' values were calculated beforehand in our DFT code, with the same PAW files. A threshold shift is the vacuum step of a blank, which is the same stack with a layer of HfO₂, less this stack's. The learned potential is poor for open 4f shells, so it melted La in place of Pr, and only the DFT relaxation tells the two apart. There Pr is trivalent, with its 4f electrons held in the core, so their levels are left out of the gap.", "check_against_measurements": "This method missed its check: for six elements, differences between mean shifts were 0.32 V off, where 0.25 was allowed and predicting no change gives 0.44. That supports a large change's direction, and not its size. The other quantities are unchecked. No measured shift was compared for Pr. No measured shift was compared for W.", "limits": "There is no silicon channel, gate metal or fixed charge, and the layer was put at the interface by hand. The potentials have no explicit long-range electrostatics. PET-MAD's energies favour large dipoles more than r²SCAN's do, so it probably exaggerates differences between layers. The slab's free faces can set its gap. The melt's height is fixed by an assumed volume for each oxide, which the added thickness mostly repeats.", "note": "This is one small glass. Its step scatters from glass to glass by 0.6 to 1.2 V, depending on the layer, so only the mean of many is a prediction. A state's shares are as our DFT code divides it among the atoms, and another division would give other shares.", "caution": "Some of these results are doubtful; see the notes after them.", "zero_of_the_shifts": "The blank only adds HfO₂ to HfO₂, which should shift nothing, yet its vacuum step lies 0.26 ± 0.05 V from that of the stack with no layer, for an unknown cause. So the zero of these shifts is unsure by about that much, and those from the blank were mostly more negative than the measured ones.", "threshold_shift_of_all_cells_V": {"mean": -0.408, "standard_error": 0.081, "cells": 127, "mean_from_the_stack_with_no_layer": -0.145}, "r2SCAN": {"vacuum_step_hafnia_less_silica_eV": -1.459, "slab_gap_eV": 2.884, "highest_filled_state_shares": {"Si": 0.03, "O": 0.95, "Hf": 0.0, "W": 0.0, "Pr": 0.01}, "lowest_empty_state_shares": {"Si": 0.0, "O": 0.37, "Hf": 0.06, "W": 0.57, "Pr": 0.0}, "threshold_shift_V": 0.041, "largest_force_left_eV_per_angstrom": 0.113, "dopants": {"Pr": {"effective_coordination_number": 5.14, "oxygen_bond_angstrom": 2.397, "share_of_its_oxygens_on_Si": 0.45, "share_of_its_oxygens_on_Hf": 0.5}, "W": {"effective_coordination_number": 4.69, "oxygen_bond_angstrom": 1.847, "share_of_its_oxygens_on_Si": 0.1, "share_of_its_oxygens_on_Hf": 0.6}}, "Si_O_Si_bridges": 43, "oxygens_on_one_Si": 10, "O_O_bonds": 0}, "structure_from_the_learned_potentials": {"cell_angstrom": [10.5, 10.5, 30.0], "elements": "Si O O Si Si Si Si O O Si Si O Si O O O O O O Si O O Si O O O O Si O Si O Si O O O O O O Si O O O Si O Si O Si Si O Si O Si Si O O Si O O O O O O O Si O Si O O O O O O O O O Hf Hf Hf O O O Hf O Hf O Hf O Hf Hf Hf O O O Hf O O Hf Hf O O Hf Hf O O O Hf O O Hf O O Hf O O O O O Hf Hf O O Hf O O Hf O O Hf Hf O O O O O O O O O O O Hf O O O O O O W O O O W O Pr O Pr O W O O O O O O W O O O Pr Pr", "tags": "00011000001101010111011001100101111101110100111110001101111001001010101012121222221222212211211211212121112211121121212211221222211121121121112211111111111111111111111111", "positions_angstrom": [[0.76, 0.581, 5.875], [4.452, 4.374, 8.041], [8.65, 3.185, 6.764], [4.825, 4.142, 11.492], [9.563, 5.038, 10.421], [4.683, 7.5, 6.575], [5.706, 1.906, 5.968], [0.191, 9.733, 6.582], [2.17, 0.05, 5.223], [8.631, 1.666, 6.175], [5.371, 9.173, 10.51], [4.643, 7.72, 10.327], [9.533, 9.768, 7.725], [1.746, 4.544, 13.632], [4.379, 6.017, 5.962], [3.558, 3.613, 10.619], [1.183, 1.844, 6.801], [1.836, 0.304, 10.741], [8.064, 4.776, 10.952], [7.364, 9.209, 12.651], [5.341, 3.475, 5.703], [5.592, 9.925, 9.091], [6.877, 5.9, 10.644], [3.704, 10.429, 7.478], [3.813, 7.754, 7.931], [3.272, 1.314, 12.767], [9.763, 6.675, 10.553], [9.352, 4.511, 7.368], [2.787, 3.875, 6.064], [0.297, 4.906, 12.996], [4.206, 8.718, 5.584], [3.236, 5.108, 13.887], [10.362, 9.837, 9.151], [0.145, 4.393, 11.45], [4.335, 10.117, 14.733], [6.85, 9.312, 11.128], [7.197, 1.58, 5.425], [4.304, 9.914, 11.485], [3.255, 4.307, 9.183], [5.788, 3.132, 12.264], [8.646, 0.603, 7.418], [5.587, 4.983, 10.337], [1.56, 3.396, 7.012], [2.054, 3.38, 8.557], [3.334, 7.389, 9.402], [7.428, 1.982, 18.008], [9.968, 7.589, 11.901], [3.342, 0.685, 11.221], [2.098, 8.389, 9.68], [7.62, 7.162, 7.723], [9.89, 1.242, 5.182], [4.726, 0.668, 8.508], [3.165, 0.655, 14.299], [4.136, 5.22, 12.531], [8.622, 8.436, 7.72], [1.043, 9.49, 10.217], [7.204, 6.759, 9.269], [4.013, 1.312, 9.83], [6.659, 6.61, 12.049], [9.582, 4.357, 8.964], [0.354, 4.46, 6.733], [0.414, 8.838, 11.561], [4.675, 0.869, 5.248], [4.265, 4.461, 6.417], [6.166, 8.694, 13.593], [3.661, 10.243, 5.853], [2.818, 5.858, 9.504], [8.454, 5.859, 7.139], [0.242, 6.581, 12.958], [5.608, 1.663, 7.585], [7.522, 0.13, 13.473], [6.298, 7.531, 6.836], [8.32, 5.221, 17.453], [6.512, 1.548, 24.816], [3.199, 1.686, 15.635], [5.074, 1.546, 23.29], [6.263, 10.092, 15.264], [10.329, 5.042, 23.286], [6.186, 10.295, 23.003], [8.957, 5.041, 24.754], [3.66, 6.802, 22.81], [10.324, 1.546, 23.287], [1.011, 1.941, 18.513], [5.071, 8.548, 23.295], [3.658, 10.3, 22.807], [7.659, 10.295, 24.388], [8.918, 3.286, 22.802], [4.105, 6.908, 20.535], [7.662, 6.794, 24.388], [7.662, 3.291, 24.386], [5.267, 7.045, 19.007], [4.529, 8.721, 21.174], [3.701, 8.552, 24.768], [4.056, 3.239, 20.685], [9.151, 3.105, 19.146], [8.912, 6.796, 22.803], [3.203, 10.477, 20.802], [9.102, 10.334, 20.648], [1.26, 8.547, 24.815], [9.59, 7.361, 18.901], [2.409, 6.796, 24.392], [0.664, 3.106, 20.173], [6.195, 3.295, 22.994], [10.159, 1.516, 21.107], [0.645, 1.142, 16.284], [4.863, 3.04, 16.262], [0.946, 3.294, 22.995], [6.518, 5.042, 24.815], [9.54, 1.58, 17.636], [6.097, 1.832, 15.27], [8.741, 0.544, 15.948], [2.411, 3.294, 24.389], [1.577, 9.542, 20.262], [9.792, 10.233, 18.7], [0.938, 6.796, 23.002], [9.758, 8.491, 21.155], [0.936, 10.297, 23.001], [5.84, 0.942, 18.957], [2.407, 10.297, 24.392], [8.953, 8.546, 24.758], [6.091, 10.25, 17.356], [2.496, 0.952, 17.527], [3.702, 1.547, 24.764], [3.667, 3.293, 22.806], [0.798, 8.565, 18.774], [6.187, 6.797, 23.004], [1.265, 5.044, 24.815], [10.323, 8.547, 23.288], [5.078, 5.044, 23.291], [10.405, 4.998, 21.076], [4.889, 1.364, 21.05], [7.243, 10.315, 19.96], [8.908, 10.297, 22.801], [6.087, 3.134, 19.816], [7.68, 5.326, 19.932], [6.513, 8.545, 24.818], [3.862, 0.011, 18.921], [6.13, 4.162, 17.442], [1.26, 1.55, 24.816], [9.511, 3.196, 16.276], [9.205, 6.473, 20.627], [4.217, 2.224, 18.022], [3.706, 5.045, 24.76], [8.952, 1.541, 24.76], [10.105, 6.202, 15.605], [2.499, 4.32, 19.906], [9.6, 4.259, 13.842], [2.011, 5.482, 18.333], [3.276, 6.623, 14.455], [6.662, 8.147, 15.957], [2.266, 6.936, 19.662], [8.991, 4.849, 15.797], [7.38, 4.794, 14.92], [7.598, 2.564, 13.486], [0.528, 4.557, 18.369], [5.876, 6.563, 14.171], [8.678, 8.255, 12.594], [7.396, 3.874, 18.756], [1.435, 6.962, 17.369], [9.916, 1.359, 13.487], [3.186, 4.74, 17.28], [10.062, 9.065, 14.702], [4.783, 5.082, 21.189], [4.209, 4.238, 14.834], [10.257, 0.329, 14.858], [1.737, 10.352, 14.373], [1.798, 9.541, 17.317], [2.381, 1.935, 20.768], [1.517, 7.913, 15.21], [6.995, 8.101, 18.123]]}, "structure_after_r2SCAN": {"cell_angstrom": [10.5, 10.5, 30.0], "elements": "Si O O Si Si Si Si O O Si Si O Si O O O O O O Si O O Si O O O O Si O Si O Si O O O O O O Si O O O Si O Si O Si Si O Si O Si Si O O Si O O O O O O O Si O Si O O O O O O O O O Hf Hf Hf O O O Hf O Hf O Hf O Hf Hf Hf O O O Hf O O Hf Hf O O Hf Hf O O O Hf O O Hf O O Hf O O O O O Hf Hf O O Hf O O Hf O O Hf Hf O O O O O O O O O O O Hf O O O O O O W O O O W O Pr O Pr O W O O O O O O W O O O Pr Pr", "tags": "00011000001101010111011001100101111101110100111110001101111001001010101012121222221222212211211211212121112211121121212211221222211121121121112211111111111111111111111111", "positions_angstrom": [[0.76, 0.581, 5.875], [4.452, 4.374, 8.041], [8.65, 3.185, 6.764], [4.84, 4.158, 11.456], [9.58, 5.064, 10.401], [4.683, 7.5, 6.575], [5.706, 1.906, 5.968], [0.191, 9.733, 6.582], [2.17, 0.05, 5.223], [8.631, 1.666, 6.175], [5.348, 9.159, 10.478], [4.606, 7.713, 10.331], [9.533, 9.768, 7.725], [1.746, 4.582, 13.594], [4.379, 6.017, 5.962], [3.565, 3.622, 10.604], [1.183, 1.844, 6.801], [1.845, 0.315, 10.688], [8.094, 4.792, 10.961], [7.341, 9.223, 12.555], [5.341, 3.475, 5.703], [5.568, 9.905, 9.058], [6.892, 5.893, 10.623], [3.704, 10.429, 7.478], [3.813, 7.754, 7.931], [3.266, 1.369, 12.692], [9.768, 6.703, 10.509], [9.352, 4.511, 7.368], [2.787, 3.875, 6.064], [0.307, 4.948, 12.942], [4.206, 8.718, 5.584], [3.231, 5.179, 13.786], [10.347, 9.856, 9.148], [0.198, 4.439, 11.398], [4.264, 10.143, 14.654], [6.855, 9.288, 11.027], [7.197, 1.58, 5.425], [4.303, 9.934, 11.45], [3.249, 4.311, 9.174], [5.787, 3.16, 12.251], [8.646, 0.603, 7.418], [5.624, 4.962, 10.291], [1.56, 3.396, 7.012], [2.054, 3.38, 8.557], [3.309, 7.387, 9.39], [7.354, 1.998, 17.848], [9.956, 7.62, 11.854], [3.344, 0.704, 11.172], [2.068, 8.382, 9.656], [7.62, 7.162, 7.723], [9.89, 1.242, 5.182], [4.726, 0.668, 8.508], [3.114, 0.679, 14.19], [4.132, 5.282, 12.436], [8.622, 8.436, 7.72], [1.039, 9.503, 10.193], [7.212, 6.76, 9.26], [4.03, 1.34, 9.808], [6.659, 6.621, 12.007], [9.582, 4.357, 8.964], [0.354, 4.46, 6.733], [0.406, 8.874, 11.546], [4.675, 0.869, 5.248], [4.265, 4.461, 6.417], [6.094, 8.759, 13.457], [3.661, 10.243, 5.853], [2.793, 5.856, 9.484], [8.454, 5.859, 7.139], [0.255, 6.625, 12.914], [5.608, 1.663, 7.585], [7.504, 0.16, 13.348], [6.298, 7.531, 6.836], [8.224, 5.286, 17.322], [6.399, 1.56, 24.572], [3.129, 1.732, 15.502], [4.961, 1.558, 23.047], [6.219, 10.132, 15.113], [10.217, 5.054, 23.042], [6.073, 10.307, 22.76], [8.844, 5.053, 24.511], [3.548, 6.814, 22.567], [10.211, 1.558, 23.044], [0.913, 1.982, 18.328], [4.959, 8.56, 23.052], [3.546, 10.312, 22.564], [7.546, 10.307, 24.145], [8.806, 3.298, 22.559], [4.03, 6.919, 20.289], [7.549, 6.806, 24.145], [7.55, 3.303, 24.143], [5.197, 7.054, 18.78], [4.434, 8.732, 20.939], [3.588, 8.564, 24.524], [3.966, 3.243, 20.408], [9.08, 3.141, 18.968], [8.799, 6.808, 22.56], [3.121, 10.48, 20.564], [9.029, 10.34, 20.418], [1.147, 8.559, 24.572], [9.46, 7.406, 18.675], [2.296, 6.808, 24.149], [0.568, 3.123, 19.978], [6.082, 3.307, 22.751], [10.067, 1.526, 20.879], [0.579, 1.228, 16.088], [4.767, 3.072, 16.129], [0.833, 3.306, 22.752], [6.405, 5.054, 24.572], [9.466, 1.626, 17.431], [6.027, 1.865, 15.161], [8.673, 0.629, 15.738], [2.298, 3.306, 24.146], [1.486, 9.576, 20.006], [9.696, 10.253, 18.469], [0.826, 6.808, 22.759], [9.694, 8.509, 20.92], [0.824, 10.309, 22.758], [5.785, 0.946, 18.775], [2.294, 10.309, 24.148], [8.84, 8.558, 24.515], [6.044, 10.258, 17.194], [2.402, 0.99, 17.363], [3.589, 1.559, 24.521], [3.555, 3.305, 22.563], [0.706, 8.588, 18.536], [6.074, 6.809, 22.761], [1.153, 5.056, 24.572], [10.21, 8.559, 23.044], [4.966, 5.056, 23.048], [10.324, 5.022, 20.84], [4.81, 1.365, 20.812], [7.166, 10.267, 19.753], [8.796, 10.309, 22.558], [6.038, 3.17, 19.657], [7.586, 5.358, 19.774], [6.4, 8.557, 24.575], [3.782, 0.015, 18.682], [6.057, 4.167, 17.272], [1.147, 1.562, 24.573], [9.366, 3.248, 16.107], [9.12, 6.49, 20.408], [4.123, 2.289, 17.933], [3.593, 5.057, 24.517], [8.84, 1.553, 24.518], [10.032, 6.31, 15.482], [2.381, 4.329, 19.675], [9.592, 4.31, 13.762], [1.926, 5.488, 18.11], [3.256, 6.696, 14.345], [6.662, 8.172, 15.782], [2.176, 6.938, 19.455], [8.929, 4.948, 15.668], [7.344, 4.904, 14.762], [7.606, 2.604, 13.469], [0.412, 4.618, 18.103], [5.808, 6.619, 14.095], [8.648, 8.259, 12.529], [7.325, 3.907, 18.584], [1.413, 7.002, 17.16], [9.876, 1.408, 13.285], [3.086, 4.703, 17.064], [9.993, 9.126, 14.559], [4.662, 5.083, 20.946], [4.236, 4.336, 14.724], [10.208, 0.386, 14.669], [1.684, 10.379, 14.222], [1.688, 9.586, 17.095], [2.305, 1.934, 20.543], [1.453, 7.97, 15.036], [6.983, 8.145, 17.961]]}, "notes_on_the_results": {"known_limit": "Where our DFT code holds a lanthanide's 4f shell in the core, it uses pslibrary's PAW files with an added f projector. That projector was set by agreement with VASP, so a repeat in VASP isn't wholly independent. "}, "run_times": ["melt and quench of 2 cells with the learned potential PET-MAD, 64 runs (170 atoms): 2,576 to 5,684 s each on 4 vCPUs (AMD EPYC, Intel Xeon).", "r²SCAN relaxation in our DFT code, 128 runs (170 atoms): 158 to 1,750 s each on 16 vCPUs (AMD EPYC, Intel Xeon).", "HSE06 single point in our DFT code, 4 runs (170 atoms): 580 to 999 s each on 16 vCPUs (AMD EPYC, Intel Xeon)."]}